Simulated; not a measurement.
{"material": "amorphous Ta₈₂Zr₁₂Ti₆ oxide", "family": "optical oxide films and glasses", "design": {"base": "Ta", "second": "Ti", "second_percent": 6, "third": "Zr", "third_percent": 12, "fourth": null, "fourth_percent": 0}, "nominal_atomic_percent": {"O": 70.67, "Ta": 24.05, "Ti": 1.76, "Zr": 3.52}, "method": "One cell of this glass, which learned potentials quenched from the melt and DFT then relaxed. One cell's values scatter about the glass's. Springs kept the hot anions from pairing. So fast a quench leaves more disorder than a real glass has, and the composition may really crystallise or unmix. VASP then calculated the cells in r²SCAN+rVV10 at one k-point, without spin. A cell counts as relaxed if no force is over 0.15 eV/Å. A learned potential proposes how the ions follow a strain or a field, and directions in which it slides are pinned. That can leave one cell's modulus a fifth too high. The moduli are Voigt's averages, an upper bound. Neighbours are counted within 1.32 times the cation's usual distance to its three nearest anions, and their means are over the cations. The mean bond length averages each kind of bond's median. The formation energy is from the elements' crystals and molecules, whose runs had their own cutoff and k-meshes, with no correction. The electrons' responses are plain r²SCAN's. The spectrum is of independent electrons on a finer mesh, with the empty bands raised by HSE06's shift. Tauc's line is fitted where α is 30,000 to 200,000 per cm, and no gap is given where it ends well below the cells' lowest transitions. The index is at 633 nm, from ε∞ in a finite field, with that spectrum's dispersion.", "check_against_measurements": {"summary": "Against measurements on dense films and bulk glasses of oxides and oxynitrides, this method's mean error, and its root-mean-square error in a change, were: density 1% low and 5% (45 cases); Young's modulus 18% low and 21% (29 cases); index 1% high and 3% (34 cases); dielectric constant κ 3% low and 37% (76 cases); Tauc gap 13% low and 23% (31 cases, and 1 with no value). Over amorphous materials of all sorts, they were 1% high and 2% for 50 bond lengths, and 1% high and 13% for 53 coordination numbers. No formation energy or thermal conductivity was compared.", "properties": {"density": {"bar": "met", "least_change_taken_as_resolved": "12%"}, "Young's modulus": {"bar": "missed, with an error in a change of 21% (23% among films), against a bar of 11% and 64% for predicting no change", "least_change_taken_as_resolved": "26%"}, "refractive index": {"bar": "missed, with an error in a change of 4.1% among films, against a bar of 3.5% and 19% for predicting no change", "least_change_taken_as_resolved": "7%"}, "dielectric constant κ": {"bar": "missed, with an error in a change of 37% (45% among films), against a bar of 15% and 90% for predicting no change", "least_change_taken_as_resolved": "57%"}, "Tauc gap": {"bar": "missed, with an error in a change of 23%, against a bar of 9% and 39% for predicting no change", "least_change_taken_as_resolved": "26%"}, "mean bond length": {"bar": "missed, with an error in a change of 2.7% among films, against a bar of 2% and 22% for predicting no change", "least_change_taken_as_resolved": "4%"}, "mean coordination number": {"bar": "missed, with an error in a change of 13% (15% among films), against a bar of 10% and 69% for predicting no change", "least_change_taken_as_resolved": "17%"}}}, "atoms_in_the_cell": {"O": 70, "Ta": 24, "Ti": 2, "Zr": 3}, "density_g_per_cm3": 7.166, "youngs_modulus_gpa": 110.417, "mean_coordination": 5.69, "mean_bond_length_angstrom": 1.966, "formation_energy_ev_per_atom": -3.104, "static_dielectric_constant": 18.728, "refractive_index": 2.13, "tauc_gap_ev": 4.58, "bulk_modulus_gpa": 76.641, "shear_modulus_gpa": 43.82, "electronic_dielectric_constant": 4.35, "hse06_gap_between_levels_at_gamma_ev": 4.471, "failures": [], "structure_from_the_learned_potential": {"cubic_cell_side_angstrom": 11.092, "positions_angstrom": {"O": [[4.733, 7.561, 9.328], [3.673, 5.552, 7.494], [9.092, 5.597, 1.275], [7.401, 1.948, 3.043], [0.519, 5.771, 3.239], [5.838, 9.128, 4.512], [9.185, 1.462, 6.627], [6.847, 9.557, 6.792], [5.74, 1.039, 0.708], [7.943, 10.589, 1.362], [9.909, 2.664, 4.555], [0.391, 10.179, 3.076], [5.132, 9.555, 1.984], [5.23, 7.536, 6.73], [0.853, 0.698, 5.394], [6.495, 9.703, 9.837], [3.649, 9.768, 10.613], [0.166, 4.351, 0.267], [9.141, 8.565, 5.696], [6.471, 5.087, 7.061], [2.03, 6.12, 1.112], [3.336, 6.276, 4.927], [1.623, 3.623, 5.226], [7.125, 2.908, 5.578], [5.6, 4.964, 1.413], [7.901, 8.8, 3.224], [9.057, 10.89, 4.079], [2.139, 2.213, 7.214], [3.438, 1.261, 9.95], [4.28, 7.028, 2.305], [10.184, 8.014, 2.244], [0.382, 7.676, 10.967], [11.01, 1.32, 8.148], [4.787, 1.423, 6.506], [5.994, 6.492, 4.276], [10.895, 3.893, 7.527], [8.016, 3.529, 8.228], [9.978, 2.762, 9.896], [3.097, 0.667, 1.775], [6.853, 0.288, 5.151], [1.02, 2.531, 2.201], [0.686, 8.847, 5.663], [2.333, 8.033, 8.397], [3.273, 10.184, 4.919], [10.238, 10.145, 0.54], [4.594, 3.926, 5.821], [2.43, 10.939, 7.749], [0.709, 6.245, 5.931], [1.175, 10.228, 9.623], [7.069, 1.343, 7.978], [7.09, 5.592, 9.968], [3.747, 5.172, 10.444], [6.869, 7.236, 1.431], [4.588, 9.854, 7.82], [9.338, 10.735, 9.074], [3.608, 3.209, 0.889], [7.986, 1.128, 10.378], [1.864, 3.211, 9.445], [7.532, 7.411, 8.242], [9.255, 6.087, 6.794], [3.318, 1.835, 4.101], [0.862, 1.258, 10.819], [9.648, 5.572, 9.353], [1.353, 5.777, 9.157], [3.009, 4.389, 3.024], [4.995, 3.258, 8.746], [7.49, 3.458, 0.643], [9.495, 1.695, 1.469], [10.66, 8.195, 8.222], [8.914, 8.51, 10.321]], "Ta": [[10.801, 9.023, 9.995], [7.741, 9.627, 4.941], [4.392, 10.818, 0.861], [8.131, 10.194, 10.581], [8.055, 5.575, 8.217], [5.041, 5.964, 5.836], [6.332, 2.931, 7.321], [3.378, 2.529, 5.822], [10.95, 2.468, 0.643], [8.978, 1.534, 8.634], [1.396, 10.217, 4.689], [5.875, 7.913, 2.861], [6.05, 8.534, 8.3], [0.042, 4.469, 9.278], [3.64, 3.136, 10.047], [7.521, 1.728, 1.174], [1.617, 1.076, 8.942], [3.191, 6.401, 8.979], [7.301, 5.455, 0.693], [10.483, 7.532, 6.526], [3.676, 5.382, 1.499], [1.709, 5.39, 4.586], [8.3, 1.711, 4.716], [9.693, 9.751, 2.352]], "Ti": [[2.766, 2.434, 2.429], [3.013, 9.598, 8.872]], "Zr": [[5.038, 10.509, 5.942], [11.022, 6.292, 1.371], [0.007, 2.369, 6.213]]}}, "structure_relaxed_by_dft": {"cubic_cell_side_angstrom": 11.056, "positions_angstrom": {"O": [[4.738, 7.516, 9.31], [3.671, 5.531, 7.46], [9.068, 5.599, 1.289], [7.325, 1.966, 3.034], [0.524, 5.779, 3.238], [5.816, 9.122, 4.48], [9.158, 1.445, 6.582], [6.816, 9.554, 6.774], [5.701, 1.071, 0.669], [7.888, 10.587, 1.377], [9.872, 2.695, 4.525], [0.384, 10.216, 3.041], [5.118, 9.559, 1.91], [5.241, 7.517, 6.704], [0.9, 0.734, 5.4], [6.436, 9.699, 9.825], [3.563, 9.652, 10.575], [0.16, 4.325, 0.31], [9.091, 8.516, 5.658], [6.449, 5.059, 7.045], [2.035, 6.095, 1.097], [3.348, 6.288, 4.903], [1.628, 3.601, 5.226], [7.105, 2.92, 5.56], [5.605, 4.965, 1.448], [7.881, 8.797, 3.191], [9.024, 10.884, 4.076], [2.15, 2.24, 7.264], [3.438, 1.196, 9.993], [4.261, 7.024, 2.291], [10.18, 8.019, 2.24], [0.376, 7.666, 10.915], [10.968, 1.319, 8.117], [4.773, 1.431, 6.519], [6.002, 6.498, 4.237], [10.887, 3.894, 7.515], [7.999, 3.5, 8.209], [9.958, 2.748, 9.879], [3.071, 0.629, 1.784], [6.818, 0.311, 5.142], [1.018, 2.489, 2.236], [0.661, 8.843, 5.615], [2.326, 7.971, 8.309], [3.27, 10.136, 4.871], [10.158, 10.117, 0.507], [4.594, 3.913, 5.798], [2.419, 10.912, 7.697], [0.746, 6.22, 5.917], [1.142, 10.194, 9.545], [7.045, 1.317, 7.948], [7.052, 5.566, 9.924], [3.776, 5.117, 10.43], [6.844, 7.262, 1.369], [4.557, 9.804, 7.794], [9.302, 10.677, 9.02], [3.632, 3.182, 0.949], [7.978, 1.122, 10.342], [1.872, 3.171, 9.501], [7.518, 7.389, 8.216], [9.229, 6.037, 6.748], [3.329, 1.802, 4.116], [0.841, 1.209, 10.803], [9.618, 5.567, 9.349], [1.376, 5.73, 9.191], [2.988, 4.372, 3.038], [4.966, 3.214, 8.716], [7.485, 3.464, 0.633], [9.458, 1.656, 1.495], [10.632, 8.126, 8.177], [8.852, 8.468, 10.258]], "Ta": [[10.729, 8.988, 9.921], [7.712, 9.612, 4.927], [4.34, 10.804, 0.77], [8.095, 10.167, 10.559], [8.039, 5.551, 8.181], [5.05, 5.952, 5.792], [6.299, 2.916, 7.293], [3.354, 2.531, 5.834], [10.917, 2.438, 0.674], [8.944, 1.526, 8.596], [1.397, 10.211, 4.652], [5.858, 7.932, 2.815], [6.037, 8.517, 8.285], [0.037, 4.443, 9.285], [3.661, 3.098, 10.07], [7.48, 1.727, 1.171], [1.61, 1.071, 8.923], [3.198, 6.364, 8.957], [7.286, 5.46, 0.689], [10.46, 7.49, 6.469], [3.678, 5.357, 1.505], [1.74, 5.365, 4.555], [8.271, 1.72, 4.688], [9.652, 9.751, 2.34]], "Ti": [[2.767, 2.387, 2.455], [2.966, 9.538, 8.818]], "Zr": [[5.012, 10.485, 5.924], [10.994, 6.287, 1.367], [11.052, 2.381, 6.189]]}}, "run_times": ["melt and quench on the learned potential PET-MAD-S 1.6 (with VASP's single points, to correct its pressure), 6 runs (99 to 102 atoms): 5,845 to 11,204 s each on 4 vCPUs (AMD EPYC, Intel Xeon).", "r²SCAN+rVV10 relaxation in VASP, 6 runs (99 to 102 atoms): 646 to 1,831 s each on 16 vCPUs (AMD EPYC).", "r²SCAN response to a field in VASP, 4 runs (99 to 102 atoms): 1,673 to 3,902 s each on 16 vCPUs (AMD EPYC, Intel Xeon).", "r²SCAN+rVV10 force constants in VASP, 4 runs (99 to 102 atoms): 737 to 1,228 s each on 16 vCPUs (AMD EPYC, Intel Xeon).", "r²SCAN+rVV10 elastic constants in VASP, 6 runs (99 to 102 atoms): 1,266 to 1,520 s each on 16 vCPUs (AMD EPYC, Intel Xeon).", "HSE06 levels in VASP, 4 runs (99 to 102 atoms): 337 to 369 s each on 16 vCPUs (AMD EPYC, Intel Xeon).", "r²SCAN optical spectrum in VASP, 4 runs (99 to 102 atoms): 580 to 1,380 s each on 16 vCPUs (AMD EPYC, Intel Xeon).", "r²SCAN response to a field in VASP (again, by damped steps, as the Born charges had missed their sum rule) (102 atoms): 5,883 s on 16 vCPUs (AMD EPYC)."]}